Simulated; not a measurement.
{"formula": "Y5In", "space_group": "Cm", "property": "Bader charges", "method": {"name": "r²SCAN, with Bader's analysis of the density", "program": "our DFT code", "known_error": "In our tests on over 100 crystals, our DFT code's and VASP's mean charges of an element differed by 0.01 e in the median, and by about 0.3 e at most, in perchlorates, where our DFT code's match a calculation with all the electrons."}, "notes": ["Sites are numbered by element in the order of the structure's list, and are given only where an element's atoms differ by 0.05 e or more.", "A Bader charge is not an oxidation state: in a salt it's usually smaller, and in an alloy it also counts how the atoms share the space.", "Our own script averages the atoms' charges, and gives any maximum of the density on a bond between two like atoms of a non-metal or metalloid to those atoms.", "Electrons between the atoms, as in an electride, count as an atom's unless the density has a maximum there.", "The remaining notes are on the crystal's structure and ground state.", "r²SCAN can give a metal moments that are too large, or that the real one lacks, and can choose the wrong order."], "values": {"mean_charges_e": {"Y": 0.43, "In": -1.9}, "charges_of_unlike_sites_e": {"Y1": 0.41, "Y2": 0.37, "Y3": 0.51, "Y4": 0.76, "Y5": 0.11}, "mean_basin_volumes_Å3": {"Y": 28.6, "In": 40.8}, "electrons_outside_the_atoms_per_formula_unit": 0.26}, "structure": {"cell": {"a": 12.812, "b": 3.656, "c": 8.32, "beta": 107.03}, "sites": [["Y", "2a", 0, 0, 0], ["Y", "2a", 0.0168, 0, 0.6051], ["Y", "2a", 0.2992, 0, 0.6957], ["Y", "2a", 0.3472, 0, 0.2382], ["Y", "2a", 0.6357, 0, 0.344], ["In", "2a", 0.6952, 0, 0.9322]], "relaxed_in": "r²SCAN", "starting_structure": "a calculated one from the Alexandria database"}, "ground_state": {"method": "r²SCAN", "program": "our DFT code", "energy_above_hull_meV_per_atom": 64, "magnetic_order": "antiferromagnetic"}, "notes_on_the_results": {"notes": ["The density has maxima away from the nuclei, whose 0.26 electrons per formula unit belong to no atom."]}, "run_times": {"this_property": ["Our DFT code, r²SCAN single point with Bader charges (12 atoms, 240 k-points, spin-polarised): 2.7 min on 16 vCPUs (Intel Xeon)."]}}